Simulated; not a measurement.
{"formula": "CuFe(NO)(CN)5", "space_group": "I4mm", "property": "relaxed structure and formation energy", "method": {"name": "r²SCAN", "program": "dft", "known_error": "On compounds other than oxides and halides in our tests, it missed measured formation enthalpies by 0.06 eV per atom and volumes by 1.6% on average. Its competing phases and elements may have used any of our builds. Put on one zero, their energies agreed within 0.13 meV per atom in nine of ten, but about one magnetic run in fifty ended in another state."}, "notes": ["A learned potential took the relaxation's first steps, and DFT finished it. No distortion of lower symmetry was looked for, except any that an order of spins or orbitals brings, so the crystal may be unstable against one.", "The hull is built from a list of measured and predicted phases of these elements, in the same method. Most of those were relaxed by a learned potential and then loosely by DFT, which in a few left the potential's cell as it was.", "In our tests the cohesive energies of 22 transition metals missed by 0.4 eV per atom on average, and a compound carries its elements' errors in proportion.", "A label such as C1 counts that element's sites, in the structure's order.", "Our list of phases has no other structure of this formula, so none was compared.", "Its gap is called direct or indirect in the zone of the magnetic cell, which is twice as large as the crystal's primitive cell and folds its bands.", "r²SCAN can choose the wrong magnetic order, or give one to a crystal that really has none."], "caution": "Some of these results are doubtful; see the notes after them.", "structure": {"cell": {"a": 7.081, "c": 10.929}, "sites": [["Cu", "2a", 0, 0, 0], ["Fe", "2a", 0, 0, 0.481], ["C", "2a", 0, 0, 0.3044], ["C", "8c", 0.1908, 0.1908, 0.4711], ["O", "2a", 0, 0, 0.7342], ["N", "2a", 0, 0, 0.1986], ["N", "2a", 0, 0, 0.6311], ["N", "8c", 0.194, 0.194, 0.9748]], "relaxed_in": "r²SCAN", "before_relaxation": {"source": "a calculated one from the Materials Project", "space_group": "I4mm", "cell": {"a": 7.134, "c": 11.071}, "sites": [["Cu", "2a", 0, 0, 0], ["Fe", "2a", 0, 0, 0.4783], ["C", "2a", 0, 0, 0.3029], ["C", "8c", 0.1915, 0.1915, 0.4686], ["O", "2a", 0, 0, 0.732], ["N", "2a", 0, 0, 0.1973], ["N", "2a", 0, 0, 0.6283], ["N", "8c", 0.1931, 0.1931, 0.9734]]}}, "values": {"formation_energy_eV_per_atom": 0.336, "energy_above_hull_meV_per_atom": 553, "cohesive_energy_eV_per_atom": 5.25, "band_gap_eV": 1.9, "gap_is_direct": true, "least_direct_gap_eV": 1.9, "density_g_per_cm3": 1.69, "volume_Å3_per_atom": 19.57, "magnetic_order": "antiferromagnetic", "kind_of_order_is_decided_in_this_method": true, "net_moment_μB_per_formula_unit": 0.0, "dimensions_of_bonding": 3, "is_polar": true, "nearest_neighbours_Å": {"O–N": 1.13, "C–N": 1.15, "Fe–N": 1.64, "Cu–N": 1.96}, "neighbours": {"Cu": "5 N (4 at 1.96 and 1 at 2.17 Å) [CuN₅ square pyramid]", "Fe": "1 N at 1.64 Å and 5 C (4 at 1.91 and 1 at 1.93 Å) [FeNC₅ octahedron, angles 87 to 93°]", "C1 and C2": "1 N at 1.15 to 1.16 Å and 1 Fe at 1.91 to 1.93 Å (N–C–Fe 175 to 180°)", "O": "1 N at 1.13 Å", "N1 and N3": "1 C at 1.15 to 1.16 Å and 1 Cu at 1.96 to 2.17 Å (C–N–Cu 174 to 180°)", "N2": "1 O at 1.13 Å and 1 Fe at 1.64 Å (O–N–Fe 180°)"}, "lowest_mixture_of_other_formulas": [{"formula": "N2", "space_group": "Pa-3", "share_of_atoms": 0.411, "formation_energy_eV_per_atom": -0.016, "structure_is_from": "the Materials Project"}, {"formula": "C", "share_of_atoms": 0.357}, {"formula": "Fe3O4", "space_group": "Fd-3m", "share_of_atoms": 0.125, "formation_energy_eV_per_atom": -1.639, "structure_is_from": "the Materials Project"}, {"formula": "Cu", "share_of_atoms": 0.071}, {"formula": "FeN", "space_group": "F-43m", "share_of_atoms": 0.036, "formation_energy_eV_per_atom": -0.15, "structure_is_from": "the Materials Project"}], "energy_above_that_mixture_meV_per_atom": 553}, "notes_on_the_results": {"notes": ["The formation energy is relative to fcc Cu, ferromagnetic bcc Fe, graphite, O₂ molecules and N₂ molecules.", "The relaxed crystal is itself among the listed phases, one from the Materials Project, and the Materials Project or the COD lists a sample in its space group.", "The spins lie 7.1 Å or more apart and hardly couple, so they would be paramagnetic at all but the lowest temperatures.", "Without a U, the gap in r²SCAN of a compound with moments on an open d shell can be several times too narrow."]}, "run_times": {"relaxation_and_ground_state": ["r²SCAN single point, 2 runs (14 atoms, spin-polarised): 8 s (144 k-points) and 14 s (75 k-points) on 16 vCPUs (AMD EPYC).", "r²SCAN single point, 2 runs (spin-polarised): 27 s (14 atoms, 6×6×6 k-mesh) and 65 s (28 atoms, 108 k-points) on 4 vCPUs (AMD EPYC).", "r²SCAN relaxation (14 atoms, 75 k-points, spin-polarised, 6 steps): 23 s on 4 vCPUs (AMD EPYC 9R45).", "r²SCAN single point, 6 runs (light settings): from 17 s (14 atoms, 75 k-points) to 68 s (28 atoms, 32 k-points, spin-polarised) on 4 vCPUs (Intel Xeon), summing to 4.4 min.", "r²SCAN single point, 5 runs (28 atoms, spin-polarised, light settings): from 10 s (32 k-points) to 32 s (72 k-points) on 16 vCPUs, summing to 1.8 min.", "r²SCAN single point with band energies (28 atoms, 108 k-points, bands at 56 k-points, spin-polarised): 44 s on 16 vCPUs (AMD EPYC).", "r²SCAN single point with band energies (28 atoms, 108 k-points, bands at 33 k-points, spin-polarised): 5 s on one H100 GPU.", "Together these used 71 vCPU-minutes and 5 s of an H100."]}}